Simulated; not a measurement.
{"formula": "Rb2MgVBr6", "space_group": "R-3m", "property": "Bader charges", "method": {"name": "r²SCAN+U+rVV10 (U = 1 eV on V), with Bader's analysis of the density", "program": "our DFT code", "known_error": "In our tests on over 100 crystals, our DFT code's and VASP's mean charges of an element differed by 0.01 e in the median, and by about 0.3 e at most, in perchlorates, where our DFT code's match a calculation with all the electrons."}, "notes": ["A Bader charge is not an oxidation state: in a salt it's usually smaller, and in an alloy it also counts how the atoms share the space.", "Our own script averages the atoms' charges, and gives any maximum of the density on a bond between two like atoms of a non-metal or metalloid to those atoms.", "The remaining notes are on the crystal's structure and ground state.", "In our tests on five chlorides and bromides, the gap in r²SCAN with a U was up to 1.5 eV too narrow.", "r²SCAN+U+rVV10 can choose the wrong magnetic order, or give one to a crystal that really has none."], "structure": {"cell": {"a": 7.44, "c": 37.439}, "sites": [["Rb", "6c", 0, 0, 0.1226], ["Rb", "6c", 0, 0, 0.2926], ["Mg", "3a", 0, 0, 0], ["Mg", "3b", 0, 0, 0.5], ["V", "6c", 0, 0, 0.415], ["Br", "18h", 0.1642, 0.8358, 0.4572], ["Br", "18h", 0.1669, 0.8331, 0.6257]], "relaxed_in": "r²SCAN+U+rVV10 (U = 1 eV on V)", "starting_structure": "a calculated one from the Alexandria database"}, "values": {"mean_charges_e": {"Rb": 0.88, "Mg": 1.72, "V": 1.35, "Br": -0.8}, "mean_basin_volumes_Å3": {"Rb": 29.5, "Mg": 5.7, "V": 12.0, "Br": 37.1}}, "ground_state": {"method": "r²SCAN+U+rVV10", "program": "our DFT code", "energy_above_hull_meV_per_atom": 23, "magnetic_order": "antiferromagnetic"}, "run_times": {"this_property": ["Our DFT code, r²SCAN+U+rVV10 single point with Bader charges (40 atoms, 64 k-points, spin-polarised): 2.1 min on 16 vCPUs (Intel Xeon)."]}}